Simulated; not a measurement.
{"material": "amorphous Zr₅₉Ta₃₄Ni₇", "family": "amorphous metals", "design": {"base": "Zr", "second": "Ni", "second_percent": 7, "third": "Ta", "third_percent": 34, "fourth": null, "fourth_percent": 0}, "nominal_atomic_percent": {"Ni": 7.0, "Ta": 34.0, "Zr": 59.0}, "method": "One cell of this glass, which learned potentials quenched from the melt and DFT then relaxed. One cell's values scatter about the glass's. So fast a quench leaves more disorder than a real glass has, and the composition may really crystallise or unmix. VASP then calculated the cells in r²SCAN at one k-point, without spin. A cell counts as relaxed if no force is over 0.15 eV/Å. For the moduli, our DFT code relaxed the atoms of this cell further, to a tolerance of 0.01 eV/Å, in r²SCAN at one k-point, at VASP's volume and with spin treated as in VASP. No atom moved by more than 0.04 Å. Our DFT code then relaxed the atoms again under each of six strains, at ±1%. A cell gives no moduli if an atom then moves by over 0.15 Å. One k-point is coarse for a metal, so a finer mesh could move the moduli either way. The moduli are Voigt's averages, an upper bound. Neighbours are counted within the mean of their solid-angle shells, and their means are over the atoms. The mean bond length averages each kind of bond's median. The formation energy is from the elements' crystals and molecules, whose runs had their own cutoff and k-meshes, with no correction.", "check_against_measurements": {"summary": "Against measurements on amorphous metals, this method's mean error, and its root-mean-square error in a change, were: density 3% high and 9% (31 cases); Young's modulus 9% low and 17% (58 cases, and 2 with no value). Over amorphous materials of all sorts, they were 1% high and 2% for 50 bond lengths, and 1% high and 13% for 53 coordination numbers. No formation energy or thermal conductivity was compared. Magnetisations were compared almost only for alloys rich in Fe, Co and Ni. The spins start parallel, so a dilute alloy can keep a moment here and really be no ferromagnet, as Co₄₅Y₅₅ did, with 0.12 T. Moduli for which DFT relaxed the atoms under strain, as here, weren't compared with measurements. In those that were, a learned potential proposed how the atoms shift, which relaxes them less fully, and so gives stiffer values. So this record's method is probably further below measured moduli, on average, than that comparison shows.", "properties": {"density": {"bar": "missed, with an error in a change of 9%, against a bar of 5.5% and 80% for predicting no change", "least_change_taken_as_resolved": "10%"}, "Young's modulus": {"bar": "unchecked", "least_change_taken_as_resolved": "22%"}}}, "atoms_in_the_cell": {"Ni": 7, "Ta": 34, "Zr": 59}, "density_g_per_cm3": 9.581, "youngs_modulus_gpa": 63.365, "mean_coordination": 12.5, "mean_bond_length_angstrom": 3.096, "formation_energy_ev_per_atom": 0.1, "bulk_modulus_gpa": 113.254, "shear_modulus_gpa": 22.522, "failures": [], "structure_from_the_learned_potential": {"cubic_cell_side_angstrom": 12.777, "positions_angstrom": {"Ni": [[4.746, 1.563, 1.437], [12.23, 6.061, 4.671], [4.953, 2.44, 6.66], [10.625, 8.157, 0.709], [3.623, 5.438, 10.943], [6.096, 6.218, 2.634], [2.443, 9.147, 9.403]], "Ta": [[7.773, 6.926, 10.935], [1.656, 10.129, 2.036], [2.202, 11.752, 12.572], [9.195, 8.322, 6.488], [9.327, 1.186, 8.063], [11.868, 12.145, 7.434], [4.347, 4.484, 2.674], [6.403, 11.821, 1.599], [2.506, 0.676, 10.353], [11.971, 7.372, 7.023], [7.79, 6.933, 4.432], [6.562, 9.066, 5.808], [8.675, 10.281, 4.33], [6.104, 11.547, 4.327], [7.152, 2.201, 10.57], [8.106, 12.003, 12.151], [12.752, 1.262, 9.083], [0.686, 5.943, 11.749], [4.196, 2.962, 10.368], [0.018, 0.789, 11.855], [8.907, 11.229, 7.007], [9.835, 7.119, 8.989], [2.627, 2.323, 7.983], [10.449, 12.741, 0.553], [2.575, 1.914, 0.108], [2.734, 4.935, 0.431], [11.945, 5.334, 9.243], [4.229, 10.036, 0.671], [8.265, 4.315, 12.313], [10.806, 9.705, 8.47], [6.865, 3.095, 7.99], [4.884, 0.788, 8.71], [6.19, 4.862, 10.225], [11.286, 10.084, 5.687]], "Zr": [[7.758, 4.248, 2.614], [5.454, 3.591, 0.14], [10.806, 5.421, 2.384], [0.65, 8.497, 4.233], [10.7, 0.306, 5.094], [2.327, 2.308, 2.949], [0.081, 3.545, 0.761], [5.312, 6.728, 0.182], [1.014, 11.614, 4.705], [8.66, 0.285, 3.076], [8.925, 10.111, 1.416], [4.991, 7.587, 10.057], [1.028, 9.495, 7.281], [11.236, 2.91, 7.276], [0.612, 11.089, 10.007], [1.95, 6.568, 9.156], [5.36, 11.074, 7.319], [12.386, 8.147, 10.431], [10.39, 2.385, 11.116], [6.329, 4.325, 5.304], [1.2, 3.511, 10.486], [11.918, 3.191, 4.124], [7.693, 1.691, 0.652], [3.61, 9.786, 4.725], [0.744, 4.522, 6.859], [5.84, 1.776, 3.612], [7.544, 9.204, 8.925], [12.202, 10.493, 12.757], [0.898, 1.522, 5.844], [11.442, 10.719, 2.855], [10.234, 2.657, 1.633], [6.613, 9.532, 12.058], [7.326, 12.241, 9.412], [3.181, 7.521, 2.299], [3.825, 0.419, 5.521], [5.11, 0.261, 11.958], [4.251, 4.974, 7.913], [2.378, 8.436, 11.997], [10.59, 5.835, 11.871], [7.137, 0.663, 6.198], [4.16, 10.753, 10.239], [4.171, 8.291, 7.482], [2.312, 12.086, 7.749], [8.323, 7.036, 1.161], [0.149, 7.508, 1.363], [1.422, 5.243, 3.247], [9.048, 4.35, 9.298], [0.295, 0.37, 1.993], [3.238, 3.766, 5.26], [7.07, 6.386, 7.613], [9.587, 9.28, 11.292], [2.117, 6.868, 5.998], [6.097, 8.934, 2.748], [8.932, 2.835, 5.226], [3.619, 12.258, 2.488], [9.949, 5.491, 6.091], [10.471, 12.196, 10.203], [10.413, 7.941, 3.699], [4.835, 6.788, 4.848]]}}, "structure_relaxed_by_dft": {"cubic_cell_side_angstrom": 12.745, "positions_angstrom": {"Ni": [[4.644, 1.433, 1.395], [12.267, 6.063, 4.585], [4.886, 2.429, 6.646], [10.607, 8.052, 0.589], [3.614, 5.501, 10.916], [6.055, 6.151, 2.545], [2.482, 9.11, 9.374]], "Ta": [[7.783, 6.951, 11.006], [1.61, 10.11, 1.963], [2.366, 11.935, 12.711], [9.157, 8.279, 6.489], [9.399, 1.122, 8.031], [11.908, 12.117, 7.429], [4.287, 4.384, 2.644], [6.311, 11.813, 1.57], [2.522, 0.786, 10.372], [11.963, 7.385, 7.02], [7.803, 6.899, 4.369], [6.58, 9.057, 5.782], [8.697, 10.213, 4.294], [6.165, 11.507, 4.27], [7.174, 2.264, 10.532], [8.096, 12.024, 12.177], [12.685, 1.219, 9.144], [0.693, 5.993, 11.905], [4.166, 3.107, 10.324], [0.007, 0.807, 11.878], [8.883, 11.185, 6.948], [9.743, 7.049, 8.938], [2.514, 2.454, 8.022], [10.448, 12.633, 0.575], [2.557, 2.078, 0.12], [2.782, 4.985, 0.417], [11.872, 5.373, 9.075], [4.227, 9.939, 0.578], [8.292, 4.32, 12.298], [10.733, 9.681, 8.467], [6.834, 3.063, 7.925], [4.898, 0.855, 8.731], [6.262, 4.924, 10.095], [11.268, 10.085, 5.695]], "Zr": [[7.721, 4.212, 2.61], [5.466, 3.622, 0.136], [10.753, 5.389, 2.296], [0.766, 8.524, 4.322], [10.69, 0.298, 5.006], [2.258, 2.171, 2.984], [12.722, 3.491, 0.771], [5.353, 6.753, 0.176], [0.961, 11.628, 4.733], [8.597, 0.281, 3.031], [8.808, 10.02, 1.471], [4.925, 7.625, 10.11], [0.996, 9.501, 7.348], [11.296, 2.713, 7.147], [0.677, 11.106, 10.076], [1.869, 6.522, 9.136], [5.423, 10.992, 7.456], [12.314, 8.091, 10.344], [10.339, 2.311, 11.101], [6.25, 4.27, 5.205], [1.075, 3.552, 10.51], [11.892, 3.179, 4.084], [7.619, 1.705, 0.627], [3.646, 9.741, 4.75], [0.661, 4.573, 6.658], [5.83, 1.762, 3.552], [7.52, 9.148, 8.914], [12.235, 10.474, 12.704], [0.966, 1.469, 5.884], [11.411, 10.628, 2.818], [10.151, 2.632, 1.632], [6.599, 9.558, 11.968], [7.356, 12.237, 9.429], [3.158, 7.538, 2.264], [3.905, 0.342, 5.566], [5.139, 0.427, 11.8], [4.18, 4.943, 7.857], [2.284, 8.487, 12.002], [10.586, 5.711, 11.752], [7.126, 0.63, 6.21], [4.074, 10.803, 10.263], [4.192, 8.289, 7.472], [2.373, 12.072, 7.829], [8.349, 6.99, 1.172], [0.088, 7.588, 1.48], [1.361, 5.159, 3.156], [9.101, 4.224, 9.143], [0.205, 0.34, 2.061], [3.194, 3.707, 5.2], [7.076, 6.32, 7.453], [9.59, 9.31, 11.318], [2.155, 6.771, 6.02], [6.039, 8.908, 2.723], [8.877, 2.877, 5.222], [3.578, 12.13, 2.672], [9.976, 5.476, 6.1], [10.469, 12.122, 10.232], [10.458, 7.884, 3.79], [4.816, 6.763, 4.754]]}}, "run_times": ["tight r²SCAN relaxation in our DFT code, 6 runs (100 atoms): 72 to 215 s each on 16 vCPUs (AMD EPYC, Intel Xeon).", "r²SCAN relaxations in our DFT code at a strain of each sign, 22 runs (100 atoms): 132 to 814 s each on 16 vCPUs (AMD EPYC, Intel Xeon)."]}